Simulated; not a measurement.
{"material": "Fm-3m VN(100) on Fm-3m AcH₂(110)", "family": "joints between two conductors", "design": {"substrate": "AcH2", "film": "VN", "fit": 1}, "method": "One abrupt interface between two stoichiometric slabs in vacuum, at 0 K, with the film strained to the substrate. Indices are on the axes of each space group's standard setting. Each crystal was relaxed beforehand in r²SCAN+rVV10 in VASP. The learned potential PET-MAD ranked its faces and endings, and with D3 chose the arrangement, and but for magnetic metals and some other magnets set the film's thinning and inner displacements and each slab's far face, which DFT holds as they are. r²SCAN+rVV10 in our DFT code (PAW, 480 eV, dipole correction) relaxed up to 6 Å on each side of the interface, and the same atoms of each slab alone, for up to three pairs of endings. The values are those of the pair with the highest work of separation less the cost of its two cuts, which is the potential's less what the bare slabs gain in DFT.", "check_against_measurements": {"summary": "The works were compared with published values for 30 pairs. The 6 pairs of solid elements, whose values rest on estimated surface energies, were 0.27 J/m² off (root mean square), but the 24 of a metal on a carbide, nitride or boride, mostly measured as liquid drops and then raised by 28% (the median by which the solid metals' calculated surface energies exceed their liquids' measured surface tensions), were 1.3 J/m² too high on average, and their differences hardly beat predicting none (1.15 against 1.26 J/m²). The work functions of 41 faces, nearly all of elements, were 0.31 eV off, and 0.11 eV too low on average. Works between other compounds, and the distance, are unchecked. About a fifth of the library was added after this comparison: most of its magnets, ordered alloys and semimetals, every crystal of over 24 atoms, and those with Pr, Nd or a noble gas.", "properties": {"work of separation": {"bar": "missed, with an error in a change of 1.18 J/m², against a bar of 0.45 and 1.44 for predicting no change", "least_change_taken_as_resolved": "1.45 J/m²"}, "contact potential": {"bar": "missed, with an error in a change of 0.41 eV, against a bar of 0.30 and 0.82 for predicting no change", "least_change_taken_as_resolved": "0.45 eV"}}}, "warnings": ["VN is taken to have no magnetic order, and so has no spin here, whether or not r²SCAN would give it a moment.", "Nothing tests how far the two crystals would react in time, or whether this interface could be grown. Other faces, endings or oxygen contents can give very different values."], "substrate": {"formula": "AcH2", "space_group": "Fm-3m", "lattice_lengths_A": [5.901, 5.901, 5.901], "face": "(110)", "cells_in_the_ending": 1, "outer_planes_before_relaxing": "AcH₂, AcH₂ at 2.1 Å", "on_the_relaxed_bare_face": "each element's outermost atom lies at a depth of 0.0 Å for H and 0.1 Å for Ac", "bare_work_function_eV": 1.81}, "film": {"formula": "VN", "space_group": "Fm-3m", "lattice_lengths_A": [4.099, 4.099, 4.099], "face": "(100)", "cells_in_the_ending": 1, "outer_planes_before_relaxing": "VN, VN at 2.0 Å", "on_the_relaxed_bare_face": "each element's outermost atom lies at a depth of 0.0 Å for N and 0.3 Å for V", "note": "The lattice lengths are the unstrained crystal's, and the bare levels the strained film's.", "bare_work_function_eV": 3.74}, "fit": "6 cells of VN(100) on 2 of AcH₂(110), with [011] along [001], in 49.3 Å² and 108 atoms; the film is strained by +1.8% and −4.0% in the plane and +0.8% along its normal", "values": {"work_of_separation_J_per_m2": 1.34, "shortest_distance_across_A": 2.57, "contact_potential_eV": 1.93}, "standard_errors": {}, "definitions": {"work_of_separation_J_per_m2": "The energy to part the interface into two relaxed slabs, with the film still strained.", "shortest_distance_across_A": "The shortest distance between an atom of the substrate and one of the film.", "contact_potential_eV": "The film's work function less the substrate's, on the bare faces that join."}, "search": ["the learned potential PET-MAD, with D3's dispersion, relaxed 32 placings, and has a work of separation of 1.64 J/m² for this one", "AcH₂ ends, before relaxing and in one cell of its face, in AcH₂, AcH₂ at 2.1 Å", "VN ends, before relaxing and in one cell of its face, in VN, VN at 2.0 Å"], "other_endings": [], "bonding": "shortest distance across 2.57 Å (N–Ac, the film's atom first); contacts within 1.17 times their covalent radii and 0.7 Å of both atoms' shortest: N–Ac 6.1 per nm² at 2.57–2.78 Å, V–Ac 4.1 per nm² at 3.19–3.20 Å", "structure": {"cell_A": [[0.0, 5.901, 0.0], [-8.346, 0.0, 0.0], [0.0, 0.0, 38.4]], "symbols": "Ac H H Ac H H Ac H H Ac H H Ac H H Ac H H Ac H H Ac H H Ac H H Ac H H Ac H H Ac H H V N V N V N V N V N V N V N V N V N V N V N V N V N V N V N V N V N V N V N V N V N V N V N V N V N V N V N V N V N V N V N V N V N V N V N V N", "substrate_atoms": 36, "positions_from_the_learned_potential_A": [[-2.08, 2.96, 7.63], [-4.18, 4.31, 7.61], [-4.17, 1.61, 7.61], [-4.17, 0.01, 9.58], [-2.09, 1.49, 9.56], [-2.09, 4.42, 9.56], [-2.09, 2.95, 11.67], [-4.18, 4.42, 11.64], [-4.17, 1.49, 11.63], [-4.17, 0.0, 13.67], [-2.09, 1.45, 13.71], [-2.09, 4.45, 13.71], [-2.1, 2.95, 15.76], [-4.18, 4.44, 15.8], [-4.17, 1.46, 15.8], [-4.18, 0.01, 17.94], [-2.05, 1.38, 17.69], [-2.08, 4.52, 17.69], [-6.26, 2.96, 7.63], [-0.0, 4.31, 7.61], [-8.35, 1.61, 7.61], [-0.0, 0.01, 9.58], [-6.27, 1.49, 9.56], [-6.26, 4.42, 9.56], [-6.26, 2.95, 11.67], [-0.01, 4.42, 11.64], [-8.35, 1.49, 11.63], [-8.35, 5.9, 13.65], [-6.26, 1.45, 13.7], [-6.25, 4.45, 13.7], [-6.24, 2.95, 15.76], [-0.0, 4.37, 15.71], [-8.34, 1.51, 15.72], [-8.34, 5.86, 17.71], [-6.3, 1.38, 17.68], [-6.27, 4.51, 17.67], [-5.61, 2.75, 30.54], [-4.21, 1.27, 30.79], [-7.0, 1.27, 28.74], [-5.61, 2.74, 28.61], [-5.61, 2.75, 26.57], [-7.0, 1.27, 26.57], [-7.06, 1.52, 24.64], [-5.63, 2.95, 24.5], [-5.68, 2.93, 22.4], [-7.02, 1.45, 22.47], [-7.01, 1.62, 20.52], [-5.59, 2.97, 20.3], [-2.83, 2.75, 30.54], [-1.43, 1.27, 30.79], [-4.22, 1.27, 28.74], [-2.83, 2.74, 28.61], [-2.83, 2.75, 26.57], [-4.22, 1.27, 26.57], [-4.18, 1.55, 24.65], [-2.82, 2.99, 24.5], [-2.77, 2.96, 22.39], [-4.21, 1.5, 22.54], [-4.23, 1.61, 20.63], [-2.86, 2.97, 20.3], [-0.05, 2.75, 30.54], [-7.0, 1.27, 30.79], [-1.44, 1.27, 28.74], [-0.04, 2.74, 28.61], [-0.05, 2.75, 26.57], [-1.44, 1.27, 26.57], [-1.44, 1.53, 24.64], [-0.05, 2.98, 24.46], [-0.06, 2.96, 22.3], [-1.44, 1.45, 22.47], [-1.42, 1.63, 20.52], [-0.04, 3.04, 20.19], [-5.61, 5.7, 30.54], [-4.21, 4.22, 30.79], [-7.0, 4.22, 28.74], [-5.61, 5.69, 28.61], [-5.61, 5.7, 26.57], [-7.0, 4.22, 26.57], [-7.0, 4.51, 24.64], [-5.62, 0.05, 24.49], [-5.57, 0.01, 22.32], [-7.01, 4.46, 22.47], [-6.92, 4.38, 20.53], [-5.58, 0.04, 20.27], [-2.83, 5.7, 30.54], [-1.43, 4.22, 30.79], [-4.22, 4.22, 28.74], [-2.83, 5.69, 28.61], [-2.83, 5.7, 26.57], [-4.22, 4.22, 26.57], [-4.28, 4.49, 24.65], [-2.84, 0.01, 24.5], [-2.89, 5.88, 22.33], [-4.23, 4.4, 22.55], [-4.22, 4.36, 20.64], [-2.87, 0.03, 20.29], [-0.05, 5.7, 30.54], [-7.0, 4.22, 30.79], [-1.44, 4.22, 28.74], [-0.04, 5.69, 28.61], [-0.05, 5.7, 26.57], [-1.44, 4.22, 26.57], [-1.4, 4.51, 24.64], [-0.05, 0.03, 24.48], [-0.05, 0.03, 22.25], [-1.43, 4.47, 22.47], [-1.52, 4.38, 20.52], [-0.05, 0.04, 20.27]], "relaxed_positions_A": [[-2.08, 2.96, 7.63], [-4.18, 4.31, 7.61], [-4.17, 1.61, 7.61], [-4.17, 0.01, 9.58], [-2.09, 1.49, 9.56], [-2.09, 4.42, 9.56], [-2.09, 2.95, 11.67], [-4.18, 4.42, 11.64], [-4.17, 1.49, 11.63], [-4.17, 0.01, 13.72], [-2.09, 1.47, 13.73], [-2.09, 4.44, 13.73], [-2.1, 2.96, 15.82], [-4.18, 4.44, 15.85], [-4.18, 1.48, 15.85], [-4.18, 0.03, 18.04], [-2.07, 1.39, 17.73], [-2.09, 4.54, 17.73], [-6.26, 2.96, 7.63], [-0.0, 4.31, 7.61], [-8.35, 1.61, 7.61], [0.0, 0.01, 9.58], [-6.27, 1.49, 9.56], [-6.26, 4.42, 9.56], [-6.26, 2.95, 11.67], [-0.01, 4.42, 11.64], [-8.35, 1.49, 11.63], [-8.35, 5.91, 13.69], [-6.26, 1.47, 13.73], [-6.26, 4.44, 13.73], [-6.25, 2.96, 15.82], [-0.0, 4.41, 15.79], [-8.35, 1.5, 15.8], [-8.35, 5.89, 17.86], [-6.29, 1.37, 17.7], [-6.26, 4.55, 17.7], [-5.61, 2.98, 30.75], [-4.22, 1.51, 31.01], [-7.0, 1.5, 28.95], [-5.61, 2.98, 28.82], [-5.61, 2.98, 26.78], [-7.0, 1.5, 26.78], [-7.02, 1.4, 24.84], [-5.64, 2.94, 24.7], [-5.71, 2.95, 22.59], [-6.98, 1.46, 22.64], [-7.01, 1.63, 20.7], [-5.59, 2.96, 20.4], [-2.83, 2.98, 30.75], [-1.43, 1.51, 31.01], [-4.22, 1.5, 28.95], [-2.83, 2.98, 28.82], [-2.83, 2.98, 26.78], [-4.22, 1.5, 26.78], [-4.03, 1.54, 24.82], [-2.82, 3.1, 24.69], [-2.74, 3.05, 22.6], [-4.21, 1.56, 22.71], [-4.19, 1.62, 20.81], [-2.85, 2.98, 20.43], [-0.05, 2.98, 30.75], [-7.0, 1.51, 31.01], [-1.44, 1.5, 28.95], [-0.05, 2.98, 28.82], [-0.05, 2.98, 26.78], [-1.44, 1.5, 26.78], [-1.62, 1.53, 24.84], [-0.04, 2.93, 24.68], [-0.04, 2.94, 22.51], [-1.48, 1.49, 22.68], [-1.45, 1.56, 20.73], [-0.04, 3.03, 20.36], [-5.61, 5.93, 30.75], [-4.22, 4.46, 31.01], [-7.0, 4.45, 28.95], [-5.61, 5.93, 28.82], [-5.61, 5.93, 26.78], [-7.0, 4.46, 26.78], [-7.01, 4.47, 24.83], [-5.6, 0.07, 24.69], [-5.49, -0.0, 22.53], [-7.03, 4.5, 22.65], [-6.9, 4.4, 20.73], [-5.57, 0.05, 20.44], [-2.83, 5.93, 30.75], [-1.43, 4.46, 31.01], [-4.22, 4.45, 28.95], [-2.83, 5.93, 28.82], [-2.83, 5.93, 26.78], [-4.22, 4.46, 26.78], [-4.36, 4.47, 24.84], [-2.83, -0.05, 24.69], [-2.94, 5.89, 22.56], [-4.23, 4.37, 22.72], [-4.25, 4.35, 20.81], [-2.86, 0.03, 20.46], [-0.05, 5.93, 30.75], [-7.0, 4.46, 31.01], [-1.44, 4.45, 28.95], [-0.05, 5.93, 28.82], [-0.05, 5.93, 26.78], [-1.44, 4.46, 26.78], [-1.3, 4.46, 24.84], [-0.07, 0.06, 24.68], [-0.06, 0.13, 22.47], [-1.39, 4.5, 22.62], [-1.49, 4.34, 20.7], [-0.04, 0.04, 20.42]], "largest_force_eV_per_A": 0.063}, "run_times": ["structure search with the learned potential PET-MAD and D3 (108 atoms): 213 s on 16 vCPUs (AMD EPYC).", "r²SCAN+rVV10 relaxation of a slab in our DFT code, 3 runs (36 to 108 atoms): 56 to 3,672 s each on 16 vCPUs (AMD EPYC).", "r²SCAN+rVV10 single point of a slab in our DFT code, 2 runs (36 to 108 atoms): 42 to 650 s each on 16 vCPUs (AMD EPYC).", "r²SCAN+rVV10 relaxation of a slab in our DFT code (72 atoms): 188 s on 16 vCPUs (AMD EPYC).", "r²SCAN+rVV10 single point of a slab in our DFT code (72 atoms): 39 s on 16 vCPUs (AMD EPYC)."]}